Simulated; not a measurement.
{"formula": "Cd3PCl3", "space_group": "Pnma", "property": "electric field gradients and quadrupole couplings", "method": {"name": "r²SCAN+rVV10", "program": "dft", "known_error": "In our tests on 74 crystals, 83 quadrupole couplings of various elements lay typically 10% from the measured ones, and within 25% four times in five, though small ones can be far off."}, "notes": ["The gradients are for atoms at rest. Vzz is the tensor's principal value of largest size. A coupling is the size of eQVzz/h, for the isotope's tabulated quadrupole moment Q (Stone, IAEA, INDC(NDS)-0833, 2021). A site's number counts its element's sites in the structure's order.", "The remaining notes are on the crystal's structure and ground state.", "The gap in r²SCAN+rVV10 is typically 20 to 30% too narrow, by our tests."], "caution": "Some of these results are doubtful; see the notes after them.", "structure": {"cell": {"a": 13.053, "b": 7.916, "c": 6.973}, "sites": [["Cd", "4a", 0, 0, 0], ["Cd", "4c", 0.0863, 0.25, 0.4913], ["Cd", "4c", 0.2533, 0.25, -0.002], ["P", "4c", 0.0801, 0.25, 0.1422], ["Cl", "4c", 0.4173, 0.25, 0.8046], ["Cl", "8d", 0.1704, 0.0195, 0.6975]], "relaxed_in": "r²SCAN+rVV10", "starting_structure": "a calculated one from the Materials Cloud three-dimensional crystals database, as copied in the data set Massive Atomic Diversity"}, "values": {"sites": {"Cd1": {"Vzz_1e21_V_per_m2": -34.4, "asymmetry": 0.08}, "Cd2": {"Vzz_1e21_V_per_m2": -16.9, "asymmetry": 0.08}, "Cd3": {"Vzz_1e21_V_per_m2": -18.7, "asymmetry": 0.17}, "P": {"Vzz_1e21_V_per_m2": 1.42, "asymmetry": 0.05}, "Cl1": {"Vzz_1e21_V_per_m2": 7.82, "asymmetry": 0.87, "Vzz_axis": "at 21° to its shortest bond (to Cd)", "isotope": "35Cl", "quadrupole_coupling_size_MHz": 15.5, "highest_NQR_line_MHz": 8.65}, "Cl2": {"Vzz_1e21_V_per_m2": -5.87, "asymmetry": 0.93, "Vzz_axis": "at 89° to its shortest bond (to Cd)", "isotope": "35Cl", "quadrupole_coupling_size_MHz": 11.6, "highest_NQR_line_MHz": 6.58}}}, "ground_state": {"method": "r²SCAN+rVV10", "program": "dft", "energy_above_hull_meV_per_atom": 6, "magnetic_order": "none"}, "notes_on_the_results": {"notes": ["By Löwdin's projections, Cl1's p orbital along the axis of Vzz holds 1.83 electrons, and the two across it 1.94 each on average; Cl2's p orbital along the axis of Vzz holds 1.96 electrons, and the two across it 1.88 each on average. These counts move charge from anions to cations, so they compare only between sites with like neighbours, and to about 0.03 electron. In our tests an imbalance of under 0.2 electron followed the gradient poorly.", "Where the asymmetry is near 1, Vzz's sign and axis say little."]}, "run_times": {"this_property": ["r²SCAN+rVV10 single point with electric field gradients (28 atoms, 72 k-points): 20 s on 16 vCPUs (AMD EPYC).", "r²SCAN+rVV10 single point (28 atoms, 72 k-points): 35 s on 16 vCPUs (AMD EPYC).", "Together these used 15 vCPU-minutes."]}}